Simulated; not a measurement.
{"formula": "Fr2NaYbF6", "space_group": "Fm-3m", "property": "relaxed structure and formation energy", "method": {"name": "r²SCAN", "program": "our DFT code", "known_error": "On oxides and halides in our tests, it missed measured formation enthalpies by 0.07 eV per atom and volumes by 1% on average."}, "notes": ["A learned potential took the relaxation's first steps, and DFT finished it. No distortion of lower symmetry was looked for, except any that an order of spins or orbitals brings, so the crystal may be unstable against one.", "The values with spin–orbit coupling rest on a further run, with no atom moved and the spins started along c. All the others leave it out. In our tests on six compounds, our DFT code and VASP differed by 0.01 eV per atom on average in the coupling's effect on the formation energy.", "The hull is built from a list of measured and predicted phases of these elements, in the same method. Most of those were relaxed by a learned potential and then loosely by DFT, which in a few left the potential's cell as it was.", "The formation energy is relative to bcc Fr (a calculated form, as the solid has never been made), bcc Na, fcc Yb and F₂ molecules.", "Our list of phases has no other structure of this formula, so none was compared.", "Nearly all the compounds of Fr from which the hull is built are copies of like elements' compounds, so a missing competing phase is likelier than usual.", "r²SCAN binds trivalent Yb too weakly, by about 0.6 eV for each Yb atom beyond its usual error, and divalent YbCl₂ by 0.4, in our tests against measurement. It also puts Yb's filled 4f levels too high, which narrows the gap of a compound of divalent Yb or closes it.", "Francium has no stable isotope, so this crystal is radioactive.", "Beside the open 4f shell of trivalent Ce, Eu or Yb, the gap in r²SCAN usually opens at the 4f levels, and was 4 to 8 times too narrow in our tests on five oxides.", "With spin–orbit coupling a gap in r²SCAN is usually too narrow, so it needn't be nearer the real one than the gap without.", "r²SCAN can choose the wrong magnetic order, or give one to a crystal that really has none."], "caution": "Some of these results are doubtful; see the notes after them.", "structure": {"cell": {"a": 9.098}, "sites": [["Fr", "8c", 0.25, 0.25, 0.25], ["Na", "4a", 0, 0, 0], ["Yb", "4b", 0.5, 0.5, 0.5], ["F", "24e", 0.2633, 0, 0]], "relaxed_in": "r²SCAN", "before_relaxation": {"source": "a guess, made by putting other elements into another crystal's structure, with its cell estimated from like compounds, by learned potentials and a fit to DFT's volumes", "space_group": "Fm-3m", "cell": {"a": 9.079}, "sites": [["Fr", "8c", 0.25, 0.25, 0.25], ["Na", "4a", 0, 0, 0], ["Yb", "4b", 0.5, 0.5, 0.5], ["F", "24e", 0.2599, 0, 0]]}}, "values": {"formation_energy_eV_per_atom": -3.437, "energy_above_hull_meV_per_atom": 0, "band_gap_eV": 1.2, "gap_is_direct": true, "least_direct_gap_eV": 1.2, "density_g_per_cm3": 6.67, "volume_Å3_per_atom": 18.83, "magnetic_order": "ferromagnetic", "kind_of_order_is_decided_in_this_method": false, "net_moment_μB_per_formula_unit": 1.0, "formation_energy_with_spin_orbit_eV_per_atom": -3.449, "band_gap_with_spin_orbit_eV": 0.88, "dimensions_of_bonding": 3, "is_polar": false, "nearest_neighbours_Å": {"Yb–F": 2.15, "Na–F": 2.4, "Fr–F": 3.22}, "neighbours": {"Fr": "12 F at 3.22 Å [FrF₁₂ cuboctahedron]", "Na": "6 F at 2.40 Å [NaF₆ octahedron]", "Yb": "6 F at 2.15 Å [YbF₆ octahedron]", "F": "1 Yb at 2.15 Å, 1 Na at 2.40 Å and 4 Fr at 3.22 Å"}, "shortest_distances_of_other_pairs_Å": {"Fr–Na": 3.94, "Fr–Yb": 3.94}, "lowest_mixture_of_other_formulas": [{"formula": "Fr3YbF6", "space_group": "Fm-3m", "share_of_atoms": 0.667, "formation_energy_eV_per_atom": -3.365, "structure_is_by_analogy": true}, {"formula": "NaYbF4", "space_group": "I4_1/amd", "share_of_atoms": 0.2, "formation_energy_eV_per_atom": -3.779, "structure_is_from": "the Materials Project"}, {"formula": "NaF", "space_group": "Fm-3m", "share_of_atoms": 0.133, "formation_energy_eV_per_atom": -2.951, "structure_is_from": "the Materials Project"}], "energy_above_that_mixture_meV_per_atom": -45}, "notes_on_the_results": {"notes": ["Opposed spins lay about as low or lower in the rougher runs, and that order may not have been relaxed in the structure by which parallel spins then gained, so the kind of order isn't decided.", "Through its 6 F, Na shares corners with 6 Yb. Through its 6 F, Yb shares corners with 6 Na. That count leaves out Fr.", "The relaxed crystal is itself among the listed phases, one built by analogy with a form of Cs₂NaErF₆.", "A distortion to a lower symmetry strains the crystal by up to 0.2% and shifts atoms by up to 0.01 Å, which is averaged out in the structure that is given.", "The band gap is direct, at L. Both edges of the gap belong to the minority spin."]}, "run_times": {"relaxation_and_ground_state": ["The learned potential PET-MAD, first guess at the structure, which DFT may not use (10 atoms): 9 s on 4 vCPUs (AMD EPYC).", "Our DFT code, r²SCAN single point, 16 runs: from 8 s (10 atoms, 4×4×4 k-mesh, spin-polarised, light settings) to 3.0 min (10 atoms, 8×8×8 k-mesh, spin-polarised) on 4 vCPUs, summing to 8.9 min.", "Our DFT code, r²SCAN single point, 3 runs (20 atoms, spin-polarised): from 33 s to 2.0 min (both of those: 108 k-points) on 16 vCPUs, summing to 4.3 min.", "Our DFT code, r²SCAN relaxation, 4 runs (spin-polarised): from 21 s (10 atoms, 6×6×6 k-mesh, 5 steps) to 63 s (20 atoms, 24 k-points, 8 steps) on 16 vCPUs, summing to 3.0 min.", "Our DFT code, r²SCAN relaxation (10 atoms, 4×4×4 k-mesh, spin-polarised, 9 steps): 86 s on 4 vCPUs (AMD EPYC).", "Our DFT code, r²SCAN single point with band energies, 2 runs (10 atoms, 6×6×6 k-mesh, spin-polarised): 11 s (bands at 60 k-points) and 13 s (bands at 31 k-points) on 16 vCPUs (AMD EPYC).", "Our DFT code, r²SCAN single point with band energies (10 atoms, 3×3×3 k-mesh, bands at 11 k-points, spin-polarised): 21 s on 4 vCPUs (Intel Xeon).", "Our DFT code, r²SCAN+SOC single point with band energies (10 atoms, 3×3×3 k-mesh, bands at 11 k-points): 4.1 min on 4 vCPUs (Intel Xeon).", "Our DFT code, r²SCAN+SOC single point with band energies (10 atoms, 3×3×3 k-mesh, with a search for the band edges over many further k-points): 2.1 min on 16 vCPUs (AMD EPYC).", "Together these used 3.6 vCPU-hours."]}}